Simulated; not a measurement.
{"formula": "Mg2InVN4", "space_group": "Pmn2_1", "property": "electronic permittivity and Born charges", "method": {"name": "HSE06 perturbation theory, with the ions held, on the structure from r²SCAN", "program": "dft", "known_error": "In our tests of HSE06 on 19 crystals without moments, the electronic permittivity was typically 2% from the measured one, and at worst 35% too low."}, "notes": ["The indices and the reflectance, at normal incidence, hold well below the gap and above the vibrations, and the polarisability is by Clausius and Mossotti's relation. A single permittivity is a mean over directions, and the single index and the reflectance follow from the mean electronic permittivity. The principal indices are listed lowest first, and the birefringence is their spread.", "Tensors have x along a and y in the plane of a and b, and a Born tensor is that of the atom at its site's listed position, with a row for each direction of the field. An element's sites are numbered in the structure's order.", "The structure's stability wasn't tested in HSE06.", "The remaining notes are on the crystal's structure and ground state.", "The gap in r²SCAN is typically 20 to 30% too narrow, by our tests."], "structure": {"cell": {"a": 6.659, "b": 5.797, "c": 5.313}, "sites": [["Mg", "4b", 0.2481, 0.1677, 0], ["In", "2a", 0, 0.3444, 0.4987], ["V", "2a", 0, 0.6735, 0.9933], ["N", "2a", 0, 0.3722, 0.0898], ["N", "2a", 0, 0.6846, 0.6562], ["N", "4b", 0.2236, 0.8234, 0.1064]], "relaxed_in": "r²SCAN", "starting_structure": "a calculated one from the Alexandria database"}, "values": {"electronic_permittivity": 5.5, "refractive_index": 2.34, "principal_refractive_indices": [2.198, 2.384, 2.445], "birefringence": 0.247, "reflectance_below_the_gap": 0.162, "electronic_polarisability_Å3_per_formula_unit": 14.7, "electronic_permittivity_tensor": [[5.98, 0, 0], [0, 4.83, 0], [0, 0, 5.68]], "born_charges_e": [{"site": "Mg", "mean": 2.11, "tensor": [[1.75, 0.2, -0.21], [-0.14, 2.44, -0.13], [0.33, 0.32, 2.14]]}, {"site": "In", "mean": 3.12, "tensor": [[3.82, 0, 0], [0, 2.13, -0.14], [0, 0.83, 3.4]]}, {"site": "V", "mean": 3.45, "tensor": [[4.1, 0, 0], [0, 2.55, 0.21], [0, -0.88, 3.71]]}, {"site": "N1", "mean": -2.53, "tensor": [[-1.65, 0, 0], [0, -3.4, 0.69], [0, 1.21, -2.54]]}, {"site": "N2", "mean": -2.63, "tensor": [[-1.5, 0, 0], [0, -1.56, -0.23], [0, -0.06, -4.85]]}, {"site": "N3", "mean": -2.81, "tensor": [[-4.13, -1.19, -0.83], [-0.62, -2.3, -0.42], [-0.55, -0.27, -2.0]]}]}, "ground_state": {"method": "r²SCAN", "program": "dft", "energy_above_hull_meV_per_atom": 10, "magnetic_order": "none"}, "run_times": {"this_property": ["HSE06 single point (16 atoms, 24 k-points): 11 s on 16 vCPUs (AMD EPYC).", "HSE06 DFPT permittivity and Born charges with their ground state (16 atoms, 24 k-points, further k-points of its own for the field's response): 43 s on 16 vCPUs (AMD EPYC).", "Together these used 14 vCPU-minutes."]}}